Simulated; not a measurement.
{"formula": "RbAgPu2Se4", "space_group": "Cmcm", "property": "magnetic ordering temperature, exchange couplings and magnons", "method": {"name": "r²SCAN+rVV10 fit to collinear orders' energies, with a classical Monte Carlo", "program": "The DFT code and UppASD 6.0.2", "known_error": "Our tests had too few crystals with such spins to give its error."}, "notes": ["These values belong to the calculated collinear order, which may well not be the real one, and another order would have others.", "The couplings are from the energies of collinear orders, with the relaxed crystal held. 17 runs were made, in cells of up to 32 atoms. The k-meshes have 24 to 48 points.", "The Curie–Weiss temperature is much rougher than an ordering temperature, and can have the wrong sign where couplings compete.", "With the same couplings, quantum spins S would have mean-field and Curie–Weiss temperatures (S + 1)/S times as large as these classical ones.", "The remaining notes are on the crystal's structure and ground state.", "A partly filled 5f shell has several states in r²SCAN, and a calculation can end in one that is up to 0.1 eV per atom above the lowest, with another gap and another ranking of the magnetic orders.", "r²SCAN puts the filled 5f levels of plutonium too high and the empty ones too low, so the real gap may be much wider than r²SCAN's.", "The ground state's two gaps alone don't show whether spin–orbit coupling has inverted the bands.", "r²SCAN+rVV10 can choose the wrong magnetic order, or give one to a crystal that really has none."], "caution": "Some of these results are doubtful; see the notes after them.", "values": {"curie_temperature_K": null}, "structure": {"cell": {"a": 4.27, "b": 14.469, "c": 14.681}, "sites": [["Rb", "4c", 0, 0.1193, 0.25], ["Ag", "4c", 0, 0.8418, 0.25], ["Pu", "8f", 0, 0.3699, 0.0637], ["Se", "4a", 0, 0, 0], ["Se", "4c", 0, 0.4451, 0.25], ["Se", "8f", 0, 0.2616, 0.6041]], "relaxed_in": "r²SCAN+rVV10", "starting_structure": "a calculated one from the Alexandria database"}, "ground_state": {"method": "r²SCAN+rVV10", "program": "dft", "energy_above_hull_meV_per_atom": 4, "magnetic_order": "ferromagnetic", "kind_of_order_is_decided_in_this_method": false}, "notes_on_the_results": {"notes": ["Because of the f moments of Pu, none of the figures below is given as a value.", "They are fitted to E = −Σ J e·e over pairs of unit vectors, so a positive J favours parallel spins. There are 9 couplings, out to 8.4 Å, which take in those of longer bonds. The fit has no separate term for one bond within that reach, at 7.52 Å, so its coupling is either missing or taken in by others. The model lacks a coupling between spins two steps apart along a row of neighbours, at 8.5 Å, which no order in a merely doubled cell can show. The fit misses the energies by 0.06 meV per spin, where those energies span 18 meV per spin. The spins are Pu 5.0 μB, by the orders' net moments. Spin–orbit coupling is left out, and the functional describes the f moments of Pu badly, so what follows may be far from the truth.", "The chief couplings in meV, each with the first atom's number of such neighbours: Pu–Pu +5.64 (1 at 4.20 Å), +4.41 (2 at 4.27 Å), −0.60 (2 at 4.48 Å), +3.67 (1 at 5.47 Å), −1.97 (2 at 5.99 Å), +0.06 (2 at 6.94 Å), +0.13 (4 at 7.54 Å), +0.06 (2 at 8.25 Å), +0.29 (4 at 8.40 Å).", "All of one atom's couplings add up to: Pu +14.9 meV.", "In the model this order is stable against every small turn, so no spiral, canting or other order lies lower. But the coupling that the model lacks, two steps along a row, can turn such an order into a spiral, and usually lowers the ordering temperature. So a spiral isn't ruled out for the crystal.", "In a classical Monte Carlo (UppASD) it orders at 29 K, against 58 K in mean field. The order's stiffness depends on distant couplings, which stand in for all longer ones, so the Monte Carlo's figure is rough. The Curie–Weiss temperature is +58 K for these classical spins.", "Magnons, by UppASD's linear spin-wave theory without anisotropy: their band is 15 meV wide, and the stiffness D of ħω = Dq² is 12 meV Å², the geometric mean of three principal values that run from 4.9 to 19. That is an exchange stiffness A of 0.21 pJ/m. But the long waves depend too much on distant couplings for that to be given as a value.", "The remaining notes are on the crystal's structure and ground state.", "The ground state's moments on plutonium are the spins alone, without the orbital moments that spin–orbit coupling brings. The real moments on plutonium, and their order, may be quite different, or they may vanish.", "The magnetic order is undecided, since the lowest states are too close to rank with confidence.", "The gap depends on the order: in r²SCAN+rVV10 and on the same k-points, another state, with opposed spins and no net moment, has a gap that is 0.42 eV wider."]}, "run_times": {"this_property": ["r²SCAN+rVV10 single point, 17 runs (spin-polarised): from 34 s (16 atoms, 48 k-points) to 4.0 min (32 atoms, 40 k-points) on 16 vCPUs (AMD EPYC), summing to 25 min.", "UppASD, classical Heisenberg Monte Carlo temperature scan with the model's ground state and spin waves (4 spins and 40 couplings per cell, supercells of some thousands of spins): 20 s on 16 vCPUs (AMD EPYC).", "Together these used 6.8 vCPU-hours."]}}